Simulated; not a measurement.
{"formula": "Ba2ZnSb2", "space_group": "Ibam", "property": "doping limits", "method": {"name": "r²SCAN+rVV10 supercells of the charged native defects, at one k-point, corrected for their size, and set against HSE06's band edges", "program": "VASP 6.6.1, with our DFT code for the band edges and the permittivity, and pydefect 0.10.1 for the correction", "known_error": "Where two crystals' limits differed by 0.75 eV or more, the one with the lower value had reached the higher measured carrier density in 26 of 26 p-type pairs, mostly against three oxides, and 36 of 47 n-type ones, and in wide gaps the limits can be too hopeful by 0.7 eV or more."}, "notes": ["The limits are from vacancies of Ba, Zn and Sb; interstitial Ba, Zn and Sb; the antisites Sb on Ba, Sb on Zn, Ba on Sb and Zn on Sb. Net charges are in brackets, with any spin. With its electrons paired, each is taken at its usual charges, or, if it has none, at growing charges of both signs, up to one that is too great for it, and beyond 4 only as far as its ions' full charges lead. Unpaired electrons are tried where one of those states has a level for them. A listed state needn't be the defect's stable one anywhere in the gap, and at a high charge may include carriers that the host traps beside it. The supercell has 50 atoms, and its images lie 13.1 Å apart. There, at one mean-value k-point, away from Γ, VASP relaxed 82 defect structures with PBEsol, and then, with r²SCAN+rVV10, each defect's best at each charge that it held. A relaxation stops, often at its first step in the second functional, once it is predicted to gain under 4 meV more in the first or 8 meV in the second, and that gain is counted. One that runs out of steps may have up to 50 meV left. The size correction (after Kumagai and Oba) uses a static permittivity of 16 to 23 by axis.", "A limit is the Fermi level at which the first of these native defects costs nothing, and says nothing of whether a dopant dissolves or is shallow.", "The remaining notes are on the crystal's structure and ground state.", "Without spin–orbit coupling, a narrow gap in r²SCAN+rVV10 of a compound of Sb, Te, Hg or Tl can be too wide as well as too narrow.", "With spin–orbit coupling a gap in r²SCAN+rVV10 is usually too narrow, so it needn't be nearer the real one than the gap without."], "values": {"host_band_gap_eV": 0.8, "p_type_limit_above_valence_band_eV": -0.42, "n_type_limit_below_conduction_band_eV": 0.05, "growth_for_these_limits": "the best for each doping"}, "structure": {"cell": {"a": 7.197, "b": 14.161, "c": 6.966}, "sites": [["Ba", "8j", 0.2038, 0.3632, 0], ["Zn", "4a", 0, 0, 0.25], ["Sb", "8j", 0.2054, 0.1104, 0]], "relaxed_in": "r²SCAN+rVV10", "starting_structure": "a measured one from the Crystallography Open Database"}, "ground_state": {"method": "r²SCAN+rVV10", "program": "our DFT code", "energy_above_hull_meV_per_atom": 0, "magnetic_order": "none"}, "notes_on_the_results": {"notes": ["Aligned by the mean electrostatic potential, HSE06's valence-band top lies 0.15 eV below r²SCAN+rVV10's, and its conduction-band bottom 0.16 eV above r²SCAN+rVV10's, whose gap is 0.48 eV with the supercell's settings. These values leave out spin–orbit coupling, which narrows the ground state's gap by 0.20 eV. The chemical potentials are bounded by the crystal's competing phases, calculated in our DFT code with r²SCAN+rVV10 at 0 K. Any lower form of its own formula is ignored.", "p-type limit: −0.42 eV, counted from the valence-band top into the gap, and so inside the band. Only with the Fermi level there would interstitial Zn (2+) cost nothing. This is in the growth that favours p-type doping most, with chemical potentials, counted from the elements at 0 K, of −2.06 eV for Ba, −0.48 eV for Zn and −0.39 eV for Sb, in equilibrium with solid Ba₅Sb₄ from the Materials Project and solid Ba₃Sb₄ (structure by analogy). The limit depends on how stable solid Ba₃Sb₄ really is, for which only a predicted structure was used.", "In that growth, with the Fermi level at the valence-band top, the formation energies, in the order in which the donors would pin it, are 0.84 eV for interstitial Zn (2+), 2.26 eV for interstitial Sb (3+), 2.45 eV for the Sb vacancy (3+), 2.68 eV for Zn on Sb (3+), 1.94 eV for interstitial Sb (2+, spin 1/2), 2.11 eV for the Sb vacancy (2+, spin 1/2), 5.73 eV for Ba on Sb (5+), 1.21 eV for interstitial Zn (+, spin 1/2), 2.48 eV for Zn on Sb (2+, spin 1/2), 2.61 eV for interstitial Ba (2+), 5.23 eV for Ba on Sb (4+, spin 1/2), 1.33 eV for Sb on Zn (+), 1.51 eV for interstitial Sb (+), 4.65 eV for Ba on Sb (3+), 1.87 eV for Sb on Ba (+), 1.98 eV for the Sb vacancy (+), 4.46 eV for Ba on Sb (2+, spin 1/2), 2.59 eV for Zn on Sb (+), 3.33 eV for interstitial Ba (+, spin 1/2) and 5.41 eV for Ba on Sb (+). Where a defect costs more at a greater charge, by these energies it never takes that charge with the Fermi level in the gap. Interstitial Zn (2+) has 4 Sb at 2.87 to 2.90 Å and 4 Ba at 3.27 Å.", "n-type limit: 0.05 eV, counted from the conduction-band bottom into the gap. With the Fermi level there, the Zn vacancy (2−) costs nothing. By HSE06's edges that is too near the edge to tell whether n-type doping is hindered. This is in the growth that favours n-type doping most, with chemical potentials, counted from the elements at 0 K, of −2.12 eV for Ba, −0.07 eV for Zn and −0.54 eV for Sb, in equilibrium with solid BaZn₁₃ from the Materials Project and solid BaZn₂Sb₂ from the Materials Project.", "In that growth, with the Fermi level at the conduction-band bottom, the formation energies, in the order in which the acceptors would pin it, are −0.09 eV for the Zn vacancy (2−), 0.75 eV for Sb on Ba (3−), 0.66 eV for the Ba vacancy (2−), 1.07 eV for Sb on Ba (2−, spin 1/2), 1.17 eV for Sb on Ba (−), 2.51 eV for Zn on Sb (2−, spin 1/2), 1.70 eV for interstitial Sb (−), 2.32 eV for Zn on Sb (−), 7.63 eV for Ba on Sb (3−), 2.87 eV for the Sb vacancy (−) and 6.13 eV for Ba on Sb (−, spin 1). Where a defect costs more at a greater charge, by these energies it never takes that charge with the Fermi level in the gap. Around the Zn vacancy (2−), its 4 nearest Sb (at first 2.77 Å away) move about 0.2 Å outwards, and its 4 nearest Ba (at first 3.37 Å away) move about 0.25 Å inwards.", "Sb on Ba (3+), Sb on Ba (2+), Sb on Zn (3+), Sb on Zn (2+), Zn on Sb (5+) and Zn on Sb (4+) are left out, since each doesn't hold that charge here, and takes electrons from the valence band or from distant atoms. The Sb vacancy (3−), the Sb vacancy (2−), interstitial Sb (3−), interstitial Sb (2−), Sb on Ba (5−), Sb on Ba (4−), Ba on Sb (2−) and Zn on Sb (3−) are left out, since each doesn't hold that charge here, and gives electrons to the conduction band or to distant atoms. Whether a defect holds a charge was tested only in PBEsol or r²SCAN, so a state that is left out might be held with the Fermi level between r²SCAN's band edge and HSE06's. Both limits lie beyond r²SCAN's own band edges, so such a state could pin the Fermi level sooner. A hole or an electron in a wide orbital that is made of a band's own states is taken to move with that band's edge from r²SCAN to HSE06. The formation energies above include that change, which is 0.31 eV for the Sb vacancy (3+), 0.15 eV for the Sb vacancy (2+, spin 1/2), 0.31 eV for interstitial Sb (3+), 0.15 eV for interstitial Sb (2+, spin 1/2), 0.16 eV for interstitial Ba (+, spin 1/2), 0.32 eV for Ba on Sb (+), 0.15 eV for Ba on Sb (4+, spin 1/2), 0.15 eV for Sb on Ba (2−, spin 1/2), 0.16 eV for Ba on Sb (−, spin 1) and 0.64 eV for Ba on Sb (3−)."]}, "run_times": {"this_property": ["Our DFT code, r²SCAN single point, 2 runs (10 atoms): 12 s (32 k-points) and 15 s (128 k-points) on 4 vCPUs (AMD EPYC).", "Our DFT code, r²SCAN single point with band energies (10 atoms, 72 k-points, bands at 80 k-points): 10 s on 16 vCPUs (AMD EPYC).", "Our DFT code, r²SCAN single point with band energies, 2 runs (10 atoms): 9 s (48 k-points, bands at 4 k-points) and 18 s (72 k-points, bands at 22 k-points) on 4 vCPUs.", "Our DFT code, HSE06 single point with band energies (10 atoms, 48 k-points, bands at 2 k-points): 3.6 min on 16 vCPUs (AMD EPYC).", "Our DFT code, r²SCAN DFPT Γ-point phonons, permittivity and Born charges with their ground state (10 atoms, 128 k-points, further k-points of its own for the field's response): 8.3 min on 4 vCPUs (Intel Xeon 6975P-C).", "pydefect, finite-size charge corrections, 117 runs: 2 to 4 s each on 4 vCPUs (AMD EPYC), summing to 4.5 min.", "Its runs, timed or not, include those on the perfect crystal, and any on an element, but not those behind its hull of competing phases."]}}